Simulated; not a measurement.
{"formula": "K2ReH9", "space_group": "P-62m", "property": "infrared spectrum", "method": {"name": "r²SCAN, from the harmonic vibrations at Γ and the Born charges", "program": "dft", "known_error": "In our tests of r²SCAN on 200 measured infrared and Raman lines of 41 crystals, half of the frequencies were within 1.6% and nine in ten within 7%, soft ones worst, but no intensity was compared with a measurement."}, "notes": ["By symmetry, the optical modes are 10A1′ + 14E″, seen in Raman spectra alone; 10A2″, seen in infrared spectra alone; 21E′, seen in both Raman and infrared spectra; and 6A1″ + 9A2′, seen in neither.", "Only a few kinds of bond are examined in naming a mode's motion, so it may also stretch others.", "The lines are at their harmonic, transverse frequencies. Stability away from Γ wasn't calculated. Intensities are areas, averaged over directions and for a mole of the formula as it's written. A relative one has the largest as 100, and is null where symmetry forbids the line. Brackets give the direction of the field that is absorbed. Only the main shares of the kinetic energy are given.", "The values leave out spin–orbit coupling.", "The remaining notes are on the crystal's structure and ground state.", "The gap in r²SCAN is typically 20 to 30% too narrow, by our tests.", "With spin–orbit coupling a gap in r²SCAN is usually too narrow, so it needn't be nearer the real one than the gap without."], "values": {"infrared_active_lines": 31, "strongest_line_cm-1": 1884, "its_intensity_km_per_mol": 1250, "total_intensity_km_per_mol": 4302, "highest_polar_longitudinal_frequency_cm-1": 2034, "lines": [{"frequency_cm-1": 45, "symmetry": "A1″", "relative_intensity": null, "raman_active": false, "kinetic_energy": "Re 96%", "motion": "shifts ReH₉ groups"}, {"frequency_cm-1": 57, "symmetry": "A2″ (∥ c)", "relative_intensity": 0, "raman_active": false, "kinetic_energy": "Re 87%", "motion": "shifts ReH₉ groups"}, {"frequency_cm-1": 64, "symmetry": "E′ (⊥ c)", "relative_intensity": 0, "raman_active": true, "kinetic_energy": "Re 74%, K 22%", "motion": "shifts ReH₉ groups"}, {"frequency_cm-1": 73, "symmetry": "E′ (⊥ c)", "relative_intensity": 1, "raman_active": true, "kinetic_energy": "Re 49%, K 48%"}, {"frequency_cm-1": 77, "symmetry": "E′ (⊥ c)", "relative_intensity": 1, "raman_active": true, "kinetic_energy": "Re 54%, K 44%", "motion": "shifts ReH₉ groups"}, {"frequency_cm-1": 82, "symmetry": "A1′", "relative_intensity": null, "raman_active": true, "kinetic_energy": "K 97%"}, {"frequency_cm-1": 84, "symmetry": "E″", "relative_intensity": null, "raman_active": true, "kinetic_energy": "K 100%"}, {"frequency_cm-1": 90, "symmetry": "A2″ (∥ c)", "relative_intensity": 6, "raman_active": false, "kinetic_energy": "K 83%, Re 17%"}, {"frequency_cm-1": 91, "symmetry": "A2′", "relative_intensity": null, "raman_active": false, "kinetic_energy": "K 99%"}, {"frequency_cm-1": 93, "symmetry": "E′ (⊥ c)", "relative_intensity": 5, "raman_active": true, "kinetic_energy": "K 84%, Re 15%"}, {"frequency_cm-1": 109, "symmetry": "E″", "relative_intensity": null, "raman_active": true, "kinetic_energy": "K 98%"}, {"frequency_cm-1": 129, "symmetry": "E′ (⊥ c)", "relative_intensity": 0, "raman_active": true, "kinetic_energy": "K 85%"}, {"frequency_cm-1": 131, "symmetry": "A2′", "relative_intensity": null, "raman_active": false, "kinetic_energy": "K 97%"}, {"frequency_cm-1": 133, "symmetry": "E′ (⊥ c)", "relative_intensity": 8, "raman_active": true, "kinetic_energy": "K 85%"}, {"frequency_cm-1": 133, "symmetry": "A2″ (∥ c)", "relative_intensity": 2, "raman_active": false, "kinetic_energy": "K 79%, Re 20%"}, {"frequency_cm-1": 157, "symmetry": "A1′", "relative_intensity": null, "raman_active": true, "kinetic_energy": "K 100%"}, {"frequency_cm-1": 207, "symmetry": "A2′", "relative_intensity": null, "raman_active": false, "kinetic_energy": "H 99%", "motion": "turns ReH₉ groups"}, {"frequency_cm-1": 219, "symmetry": "A1′", "relative_intensity": null, "raman_active": true, "kinetic_energy": "H 97%", "motion": "turns ReH₉ groups"}, {"frequency_cm-1": 306, "symmetry": "A2′", "relative_intensity": null, "raman_active": false, "kinetic_energy": "H 97%", "motion": "turns ReH₉ groups"}, {"frequency_cm-1": 334, "symmetry": "E″", "relative_intensity": null, "raman_active": true, "kinetic_energy": "H 100%", "motion": "turns ReH₉ groups"}, {"frequency_cm-1": 335, "symmetry": "E″", "relative_intensity": null, "raman_active": true, "kinetic_energy": "H 100%", "motion": "turns ReH₉ groups"}, {"frequency_cm-1": 337, "symmetry": "E″", "relative_intensity": null, "raman_active": true, "kinetic_energy": "H 98%", "motion": "turns ReH₉ groups"}, {"frequency_cm-1": 395, "symmetry": "E′ (⊥ c)", "relative_intensity": 0, "raman_active": true, "kinetic_energy": "H 99%", "motion": "bends ReH₉ groups"}, {"frequency_cm-1": 461, "symmetry": "E′ (⊥ c)", "relative_intensity": 2, "raman_active": true, "kinetic_energy": "H 99%", "motion": "bends ReH₉ groups"}, {"frequency_cm-1": 469, "symmetry": "E′ (⊥ c)", "relative_intensity": 2, "raman_active": true, "kinetic_energy": "H 99%", "motion": "bends ReH₉ groups"}, {"frequency_cm-1": 764, "symmetry": "A1″", "relative_intensity": null, "raman_active": false, "kinetic_energy": "H 99%", "motion": "bends ReH₉ groups"}, {"frequency_cm-1": 765, "symmetry": "A2″ (∥ c)", "relative_intensity": 26, "raman_active": false, "kinetic_energy": "H 98%", "motion": "bends ReH₉ groups"}, {"frequency_cm-1": 768, "symmetry": "E′ (⊥ c)", "relative_intensity": 30, "raman_active": true, "kinetic_energy": "H 98%", "motion": "bends ReH₉ groups"}, {"frequency_cm-1": 771, "symmetry": "A2″ (∥ c)", "relative_intensity": 2, "raman_active": false, "kinetic_energy": "H 98%", "motion": "bends ReH₉ groups"}, {"frequency_cm-1": 788, "symmetry": "E′ (⊥ c)", "relative_intensity": 2, "raman_active": true, "kinetic_energy": "H 98%", "motion": "bends ReH₉ groups"}, {"frequency_cm-1": 797, "symmetry": "A1″", "relative_intensity": null, "raman_active": false, "kinetic_energy": "H 100%", "motion": "bends ReH₉ groups"}, {"frequency_cm-1": 798, "symmetry": "A2″ (∥ c)", "relative_intensity": 0, "raman_active": false, "kinetic_energy": "H 100%", "motion": "bends ReH₉ groups"}, {"frequency_cm-1": 798, "symmetry": "E′ (⊥ c)", "relative_intensity": 6, "raman_active": true, "kinetic_energy": "H 98%", "motion": "bends ReH₉ groups"}, {"frequency_cm-1": 861, "symmetry": "E″", "relative_intensity": null, "raman_active": true, "kinetic_energy": "H 100%", "motion": "bends ReH₉ groups"}, {"frequency_cm-1": 862, "symmetry": "E″", "relative_intensity": null, "raman_active": true, "kinetic_energy": "H 100%", "motion": "bends ReH₉ groups"}, {"frequency_cm-1": 866, "symmetry": "E″", "relative_intensity": null, "raman_active": true, "kinetic_energy": "H 100%", "motion": "bends ReH₉ groups"}, {"frequency_cm-1": 870, "symmetry": "A1″", "relative_intensity": null, "raman_active": false, "kinetic_energy": "H 100%", "motion": "bends ReH₉ groups"}, {"frequency_cm-1": 952, "symmetry": "A2″ (∥ c)", "relative_intensity": 0, "raman_active": false, "kinetic_energy": "H 100%", "motion": "bends ReH₉ groups"}, {"frequency_cm-1": 958, "symmetry": "A1″", "relative_intensity": null, "raman_active": false, "kinetic_energy": "H 100%", "motion": "bends ReH₉ groups"}, {"frequency_cm-1": 960, "symmetry": "A2″ (∥ c)", "relative_intensity": 0, "raman_active": false, "kinetic_energy": "H 100%", "motion": "bends ReH₉ groups"}, {"frequency_cm-1": 961, "symmetry": "A2′", "relative_intensity": null, "raman_active": false, "kinetic_energy": "H 100%", "motion": "bends ReH₉ groups"}, {"frequency_cm-1": 965, "symmetry": "A1′", "relative_intensity": null, "raman_active": true, "kinetic_energy": "H 100%", "motion": "bends ReH₉ groups"}, {"frequency_cm-1": 981, "symmetry": "A2′", "relative_intensity": null, "raman_active": false, "kinetic_energy": "H 100%", "motion": "bends ReH₉ groups"}, {"frequency_cm-1": 1012, "symmetry": "A1′", "relative_intensity": null, "raman_active": true, "kinetic_energy": "H 100%", "motion": "bends ReH₉ groups"}, {"frequency_cm-1": 1027, "symmetry": "E′ (⊥ c)", "relative_intensity": 0, "raman_active": true, "kinetic_energy": "H 100%", "motion": "bends ReH₉ groups"}, {"frequency_cm-1": 1029, "symmetry": "E′ (⊥ c)", "relative_intensity": 0, "raman_active": true, "kinetic_energy": "H 100%", "motion": "bends ReH₉ groups"}, {"frequency_cm-1": 1030, "symmetry": "E′ (⊥ c)", "relative_intensity": 0, "raman_active": true, "kinetic_energy": "H 100%", "motion": "bends ReH₉ groups"}, {"frequency_cm-1": 1033, "symmetry": "A2′", "relative_intensity": null, "raman_active": false, "kinetic_energy": "H 100%", "motion": "bends ReH₉ groups"}, {"frequency_cm-1": 1033, "symmetry": "A1′", "relative_intensity": null, "raman_active": true, "kinetic_energy": "H 100%", "motion": "bends ReH₉ groups"}, {"frequency_cm-1": 1041, "symmetry": "E″", "relative_intensity": null, "raman_active": true, "kinetic_energy": "H 100%", "motion": "bends ReH₉ groups"}, {"frequency_cm-1": 1043, "symmetry": "E″", "relative_intensity": null, "raman_active": true, "kinetic_energy": "H 100%", "motion": "bends ReH₉ groups"}, {"frequency_cm-1": 1074, "symmetry": "E″", "relative_intensity": null, "raman_active": true, "kinetic_energy": "H 100%", "motion": "bends ReH₉ groups"}, {"frequency_cm-1": 1841, "symmetry": "A1″", "relative_intensity": null, "raman_active": false, "kinetic_energy": "H 98%", "motion": "stretches Re–H antisymmetrically"}, {"frequency_cm-1": 1845, "symmetry": "A2″ (∥ c)", "relative_intensity": 74, "raman_active": false, "kinetic_energy": "H 98%", "motion": "stretches Re–H antisymmetrically"}, {"frequency_cm-1": 1884, "symmetry": "E′ (⊥ c)", "relative_intensity": 100, "raman_active": true, "kinetic_energy": "H 99%", "motion": "stretches Re–H antisymmetrically"}, {"frequency_cm-1": 1893, "symmetry": "E′ (⊥ c)", "relative_intensity": 13, "raman_active": true, "kinetic_energy": "H 99%", "motion": "stretches Re–H antisymmetrically"}, {"frequency_cm-1": 1901, "symmetry": "A2″ (∥ c)", "relative_intensity": 27, "raman_active": false, "kinetic_energy": "H 98%", "motion": "stretches Re–H antisymmetrically"}, {"frequency_cm-1": 1924, "symmetry": "E′ (⊥ c)", "relative_intensity": 19, "raman_active": true, "kinetic_energy": "H 98%", "motion": "stretches Re–H antisymmetrically"}, {"frequency_cm-1": 1925, "symmetry": "E″", "relative_intensity": null, "raman_active": true, "kinetic_energy": "H 100%", "motion": "stretches Re–H antisymmetrically"}, {"frequency_cm-1": 1927, "symmetry": "E″", "relative_intensity": null, "raman_active": true, "kinetic_energy": "H 100%", "motion": "stretches Re–H antisymmetrically"}, {"frequency_cm-1": 1963, "symmetry": "A2′", "relative_intensity": null, "raman_active": false, "kinetic_energy": "H 100%", "motion": "stretches Re–H antisymmetrically"}, {"frequency_cm-1": 1964, "symmetry": "E″", "relative_intensity": null, "raman_active": true, "kinetic_energy": "H 100%", "motion": "stretches Re–H antisymmetrically"}, {"frequency_cm-1": 1976, "symmetry": "A1′", "relative_intensity": null, "raman_active": true, "kinetic_energy": "H 100%", "motion": "stretches Re–H antisymmetrically"}, {"frequency_cm-1": 1983, "symmetry": "A1′", "relative_intensity": null, "raman_active": true, "kinetic_energy": "H 100%", "motion": "stretches Re–H antisymmetrically"}, {"frequency_cm-1": 2012, "symmetry": "E′ (⊥ c)", "relative_intensity": 0, "raman_active": true, "kinetic_energy": "H 100%", "motion": "stretches Re–H antisymmetrically"}, {"frequency_cm-1": 2013, "symmetry": "E′ (⊥ c)", "relative_intensity": 13, "raman_active": true, "kinetic_energy": "H 99%", "motion": "stretches Re–H antisymmetrically"}, {"frequency_cm-1": 2033, "symmetry": "E′ (⊥ c)", "relative_intensity": 1, "raman_active": true, "kinetic_energy": "H 99%", "motion": "stretches Re–H antisymmetrically"}, {"frequency_cm-1": 2066, "symmetry": "A2′", "relative_intensity": null, "raman_active": false, "kinetic_energy": "H 100%", "motion": "stretches Re–H symmetrically"}, {"frequency_cm-1": 2069, "symmetry": "A1′", "relative_intensity": null, "raman_active": true, "kinetic_energy": "H 100%", "motion": "stretches Re–H symmetrically"}, {"frequency_cm-1": 2079, "symmetry": "A1′", "relative_intensity": null, "raman_active": true, "kinetic_energy": "H 100%", "motion": "stretches Re–H symmetrically"}]}, "structure": {"cell": {"a": 9.508, "c": 5.516}, "sites": [["K", "3f", 0.408, 0, 0], ["K", "3g", 0.7372, 0, 0.5], ["Re", "1a", 0, 0, 0], ["Re", "2d", "1/3", "2/3", 0.5], ["H", "3f", 0.8241, 0, 0], ["H", "6i", 0.1271, 0, 0.2155], ["H", "6k", 0.1435, 0.51, 0.5], ["H", "12l", 0.2228, 0.6909, 0.2786]], "relaxed_in": "r²SCAN", "starting_structure": "a measured one from the Crystallography Open Database"}, "measured": ["The measured highest Raman-active phonon that isn't an LO mode is 1994 cm⁻¹, at room temperature, by Raman spectroscopy, on a powder (Wanene, thesis, 2011).", "A measured frequency includes anharmonicity, which a harmonic one leaves out, and a mode that the measurement doesn't see can lie higher."], "ground_state": {"method": "r²SCAN", "program": "dft", "energy_above_hull_meV_per_atom": 0, "magnetic_order": "none"}, "notes_on_the_results": {"notes": ["The Born charges, as means over directions and each element's atoms, are 1.15 for K, −1.26 for Re and −0.11 for H. A line's dipole needn't follow from the mean Born charges, since their principal values run from −0.73 to 0.21 for H."]}, "run_times": {"this_property": ["r²SCAN DFPT Γ-point phonons, permittivity and Born charges with their ground state (36 atoms, 36 k-points, further k-points of its own for the field's response): 45 s on 16 vCPUs (AMD EPYC)."]}}